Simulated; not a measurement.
{"formula": "V6AuAl", "space_group": "Pm-3", "property": "relaxed structure and formation energy", "method": {"name": "r²SCAN", "program": "our DFT code", "known_error": "On magnetic metals in our tests, it missed measured formation enthalpies by 0.08 eV per atom and volumes by 2% on average. Its competing phases and elements may have used any of our builds. Put on one zero, their energies agreed within 0.13 meV per atom in nine of ten, but about one magnetic run in fifty ended in another state."}, "notes": ["A learned potential took the relaxation's first steps, and DFT finished it. No distortion of lower symmetry was looked for, except any that an order of spins or orbitals brings, so the crystal may be unstable against one.", "The values with spin–orbit coupling rest on a further run, with no atom moved and the spins started along c. All the others leave it out. In our tests on six compounds, our DFT code and VASP differed by 0.01 eV per atom on average in the coupling's effect on the formation energy.", "The hull is built from a list of measured and predicted phases of these elements, in the same method. Most of those were relaxed by a learned potential and then loosely by DFT, which in a few left the potential's cell as it was.", "In our tests the cohesive energies of 22 transition metals missed by 0.4 eV per atom on average, and a compound carries its elements' errors in proportion.", "The states at the Fermi level are averaged over about 0.1 eV.", "The formation energy is relative to bcc V, fcc Au and fcc Al.", "Our list of phases has no other structure of this formula, so none was compared.", "r²SCAN can give a metal moments that are too large, or that the real one lacks, and can choose the wrong order."], "caution": "Some of these results are doubtful; see the notes after them.", "structure": {"cell": {"a": 4.85}, "sites": [["V", "6f", 0.2521, 0, 0.5], ["Au", "1a", 0, 0, 0], ["Al", "1b", 0.5, 0.5, 0.5]], "relaxed_in": "r²SCAN", "before_relaxation": {"source": "a calculated one from the Open Quantum Materials Database", "space_group": "Pm-3", "cell": {"a": 4.818}, "sites": [["V", "6f", 0.2562, 0, 0.5], ["Au", "1a", 0, 0, 0], ["Al", "1b", 0.5, 0.5, 0.5]]}}, "values": {"formation_energy_eV_per_atom": -0.16, "energy_above_hull_meV_per_atom": 39, "cohesive_energy_eV_per_atom": 4.54, "band_gap_eV": 0.0, "states_at_fermi_level_per_eV_per_atom": 1.2, "unenhanced_sommerfeld_coefficient_mJ_per_K2_per_mol_of_atoms": 2.83, "density_g_per_cm3": 7.71, "volume_Å3_per_atom": 14.26, "magnetic_order": "antiferromagnetic", "kind_of_order_is_decided_in_this_method": true, "net_moment_μB_per_formula_unit": 0.0, "formation_energy_with_spin_orbit_eV_per_atom": -0.181, "band_gap_with_spin_orbit_eV": 0.0, "states_at_fermi_level_with_spin_orbit_per_eV_per_atom": 1.2, "dimensions_of_bonding": 3, "is_polar": false, "nearest_neighbours_Å": {"V–V": 2.41, "V–Al": 2.71, "V–Au": 2.72}, "neighbours": {"V": "10 V (1 at 2.41, 1 at 2.45 and 8 at 2.97 Å), 2 Al at 2.71 Å and 2 Au at 2.72 Å", "Au": "12 V at 2.72 Å [icosahedron]", "Al": "12 V at 2.71 Å [icosahedron]"}, "lowest_mixture_of_other_formulas": [{"formula": "V3Al", "space_group": "Fm-3m", "share_of_atoms": 0.5, "formation_energy_eV_per_atom": -0.278, "structure_is_from": "our own calculations"}, {"formula": "V3Au", "space_group": "Pm-3n", "share_of_atoms": 0.5, "formation_energy_eV_per_atom": -0.121, "structure_is_from": "the Materials Project"}], "energy_above_that_mixture_meV_per_atom": 39}, "notes_on_the_results": {"notes": ["The relaxed crystal is itself among the listed phases, one from OQMD.", "In its magnetic order, a distortion strains the crystal by up to 1.0% and shifts atoms by up to 0.03 Å, which is averaged out in the structure that is given."]}, "run_times": {"relaxation_and_ground_state": ["The learned potential PET-OMat, first guess at the structure, which DFT may not use (8 atoms): 11 s on 4 vCPUs (AMD EPYC).", "Our DFT code, r²SCAN single point, 8 runs (8 atoms): from 7 s (432 k-points, light settings) to 26 s (432 k-points, spin-polarised, light settings) on 4 vCPUs (AMD EPYC), summing to 2.0 min.", "Our DFT code, r²SCAN single point, 5 runs (spin-polarised): from 12 s (16 atoms, 6×6×6 k-mesh, light settings) to 30 s (16 atoms, 216 k-points, light settings) on 16 vCPUs (AMD EPYC), summing to 1.8 min.", "Our DFT code, r²SCAN relaxation, 4 runs (8 atoms, 432 k-points, spin-polarised): from 9 s (4 steps) to 44 s (7 steps) on 16 vCPUs (AMD EPYC), summing to 90 s.", "Our DFT code, r²SCAN single point, 3 runs (8 atoms, 432 k-points, spin-polarised, light settings): 4.4 to 10 min each on 4 vCPUs (AMD EPYC), summing to 23 min.", "Our DFT code, r²SCAN single point (16 atoms, 6×6×6 k-mesh, spin-polarised, light settings): 19 s on 16 vCPUs (AMD EPYC).", "Our DFT code, r²SCAN single point with band energies (8 atoms, 864 k-points, bands at 342 k-points, spin-polarised): 36 s on 16 vCPUs (AMD EPYC).", "Our DFT code, r²SCAN single point with density of states (8 atoms, 6×6×6 k-mesh, 12×12×12 k-mesh for the density of states, spin-polarised): 22 s on 16 vCPUs (AMD EPYC).", "Our DFT code, r²SCAN+SOC single point with density of states (8 atoms, 6×6×6 k-mesh, 12×12×12 k-mesh for the density of states): 2.8 min on 16 vCPUs (AMD EPYC).", "Together these used 3.7 vCPU-hours."]}}